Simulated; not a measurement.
{"formula": "TaCr3Al2C2", "space_group": "P3m1", "property": "plasma frequency and Fermi velocity", "method": {"name": "r²SCAN", "program": "The DFT code and BoltzTraP2 26.3.1", "known_error": "In our tests on 28 metals, its plasma frequencies missed the measured ones by 13% in the median and were mostly too high, most of all in the magnets Fe and FeSn, at 1.7 and 2.6 times the measured."}, "notes": ["BoltzTraP2 interpolated the bands from 1018 irreducible k-points. The sums over the Fermi surface are at 300 K, without spin–orbit coupling, averaged over magnetic domains. The plasma frequency is Drude's, unscreened. All electrons are taken to have one mean free path λ, which isn't calculated. Correlations that make electrons heavier are left out.", "These are the figures of the magnetic order that is given, and can change much with that order.", "The remaining notes are on the crystal's structure and ground state.", "r²SCAN puts the magnetic metals Cr, Fe and Co too low in energy beside many of their compounds, so one that has been made can seem unstable, most of all where that element is among its competing phases.", "r²SCAN can give a metal moments that are too large, or that the real one lacks, and can choose the wrong order."], "caution": "The crystal's structure or ground state is in some doubt; see the notes after the results.", "structure": {"cell": {"a": 2.929, "c": 13.09}, "sites": [["Ta", "1a", 0, 0, 0], ["Cr", "1a", 0, 0, 0.3332], ["Cr", "1b", "1/3", "2/3", 0.4961], ["Cr", "1b", "1/3", "2/3", 0.8166], ["Al", "1a", 0, 0, 0.6549], ["Al", "1b", "1/3", "2/3", 0.1753], ["C", "1c", "2/3", "1/3", 0.4139], ["C", "1c", "2/3", "1/3", 0.8962]], "relaxed_in": "r²SCAN", "starting_structure": "a calculated one from the Open Quantum Materials Database"}, "values": {"plasma_frequency_eV": 2.26, "rms_fermi_velocity_1e5_m_per_s": 2.14, "resistivity_times_mean_free_path_1e-16_ohm_m2": 23.3, "lowest_plasma_frequency_eV": 0.74, "highest_plasma_frequency_eV": 2.72, "resistivity_times_mean_free_path_along_best_axis_1e-16_ohm_m2": 16.5, "resistivity_times_mean_free_path_along_worst_axis_1e-16_ohm_m2": 141}, "ground_state": {"method": "r²SCAN", "program": "dft", "energy_above_hull_meV_per_atom": 92, "magnetic_order": "antiferromagnetic"}, "notes_on_the_results": {"notes": ["The plasma frequency is 2.72 eV in the ab plane and 0.74 along c, with a root mean square of 2.26. On their own k-mesh, these sums have 0.52 states per eV and atom at the Fermi level.", "The resistivity times λ is 16.5 × 10⁻¹⁶ Ω m² in the ab plane and 141 along c, with a harmonic mean of 23.3.", "The remaining notes are on the crystal's structure and ground state.", "In its magnetic order, a distortion strains the crystal by up to 0.6% and shifts atoms by up to 0.04 Å, which is averaged out in the structure that is given."]}, "run_times": {"this_property": ["r²SCAN single point with band energies, 6 runs (16 atoms, 576 k-points, spin-polarised): from 46 s (bands at 137 k-points) to 85 s (bands at 320 k-points) on 16 vCPUs (AMD EPYC), summing to 7.5 min.", "BoltzTraP2, band interpolation and Boltzmann transport, 3 runs (16 atoms, 14 bands): from 5 s (137 irreducible k-points) to 9 s (1,018 irreducible k-points) on 4 vCPUs (AMD EPYC), summing to 19 s.", "Together these used 2.0 vCPU-hours."]}}